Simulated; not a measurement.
{"formula": "InAlN2", "space_group": "I-42d", "property": "point defect", "of": {"defect": "Tb on In's site"}, "method": {"name": "HSE06 supercell at one k-point, with the atoms held where r²SCAN left them after a search in PBEsol, and corrected for its size, with the 4f electrons of Tb held in the core, as many as Tb³⁺ has", "program": "VASP 6.6.1, with our DFT code for the band gap and the permittivities, and pydefect 0.10.1 for the correction", "known_error": "This sort of defect wasn't checked systematically, but donors' levels deeper than 0.1 eV were 0.3 eV from measured ones on average, and anion vacancies' 0.5 eV; any level at which the 4f shell of Tb gains or loses an electron is missing, and so is any charge that needs one; it binds localised holes less deeply than our study in r²SCAN, by up to 2 eV in the widest gaps."}, "notes": ["Charges from +2 to −2 were calculated, in a supercell of 80 atoms whose images lie 10.3 Å apart. There, at one mean-value k-point, away from Γ, VASP relaxed 13 defect structures with PBEsol, and then, with r²SCAN, the best at each charge that the defect held. A relaxation stops, often at its first step in the second functional, once it is predicted to gain under 4 meV more in the first or 8 meV in the second, and that gain is counted. One that runs out of steps may have up to 50 meV left. The size correction (after Kumagai and Oba) uses a static permittivity of 10.1 to 10.4 by axis.", "The 4f electrons of Tb are held in the core, so any band edge, level or trapping that they would bring is left out.", "An electron that might trap itself beside it wasn't sought. Only the nearest neighbours are listed, so longer bonds may be left out.", "The remaining notes are on the crystal's structure and ground state.", "The gap in r²SCAN is typically 20 to 30% too narrow, by our tests."], "caution": "Some of these results are doubtful; see the notes after them.", "structure": {"cell": {"a": 4.707, "c": 9.184}, "sites": [["In", "4a", 0, 0, 0], ["Al", "4b", 0, 0, 0.5], ["N", "8d", 0.2985, 0.25, 0.125]], "relaxed_in": "r²SCAN", "starting_structure": "a calculated one from the Alexandria database"}, "values": {"host_band_gap_eV": 2.54, "stable_charges": [0], "transition_levels": []}, "ground_state": {"method": "r²SCAN", "program": "our DFT code", "energy_above_hull_meV_per_atom": 35, "magnetic_order": "none"}, "notes_on_the_results": {"notes": ["VASP then ran HSE06 on three of the defect's structures and on the perfect cell, with the atoms held. Those are the states that were stable in r²SCAN or might become so, and the hybrid hasn't tested any other charge. The valence-band top is the perfect cell's highest level, moved by r²SCAN's step from its k-point to the true top, and the gap of 2.5 eV is HSE06's by our DFT code.", "The defect is neutral at every Fermi level, with no level found in the gap. No positive state was found to be stable in the gap (though +1 misses by under 0.01 eV). No negative state was found to be stable in the gap.", "Counting from the valence-band top, the study from r²SCAN's energies, in the same gap, has (+1/0) at 0.14 eV. That study's energy at a charge of +1 isn't plain r²SCAN's, whose self-interaction tends to spread a carrier. The trapped hole's energy is taken from its orbital, as calculated in the same structure without that carrier.", "At a charge of 0, it has 4 N at 2.26 Å, where In had 4 N at 2.16 Å.", "HSE06 often makes so wide a gap too narrow, by a few tenths of an eV or, in the widest, by over 2 eV, so levels may lie further from one edge or both than is given, and one just inside the true gap may be missed.", "The remaining notes are on the crystal's structure and ground state.", "Another structure of this formula, one from the Materials Project in space group Pna2_1, lies 22 meV per atom below the crystal."]}, "run_times": {"this_property": ["Our DFT code, r²SCAN single point (8 atoms, 5×5×5 k-mesh): 5 s on 4 vCPUs (AMD EPYC).", "Our DFT code, HSE06 single point (8 atoms, 5×5×5 k-mesh): 16 s on 16 vCPUs (AMD EPYC).", "Our DFT code, r²SCAN single point with band energies (8 atoms, 6×6×6 k-mesh, bands at 4 k-points): 7 s on 4 vCPUs (AMD EPYC).", "Our DFT code, r²SCAN DFPT Γ-point phonons, permittivity and Born charges with their ground state (8 atoms, 128 k-points, further k-points of its own for the field's response): 21 s on 16 vCPUs (AMD EPYC).", "pydefect, finite-size charge corrections, 18 runs: 2 to 3 s each on 4 vCPUs (AMD EPYC), summing to 39 s.", "Its runs, timed or not, include those on the perfect crystal, and the semilocal search for the defect's structures."]}}